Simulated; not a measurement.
{"formula": "KClF6", "space_group": "R-3", "property": "band gap", "method": {"name": "HSE06, without phonons or spin–orbit coupling, but for the values that name the coupling", "program": "dft"}, "notes": ["HSE06's band edges were sought on its k-mesh, at points where the ground state's bands lie at or near their edges, and where its own levels pointed to a narrower gap. So a place that symmetry doesn't fix is usually taken from those bands, and is only rough.", "Coordinates of k are in the reciprocal axes of the conventional cell."], "values": {"band_gap_eV": 4.49, "gap_type": "indirect", "valence_top_at": "near k = (0, 0, 0.83)", "conduction_bottom_at": "zone-boundary point k = (0.5, 0, 0.5)", "least_direct_gap_eV": 4.52, "least_direct_gap_at": "near k = (0, 0.06, 0.78)", "band_gap_with_spin_orbit_eV": 4.48}, "structure": {"cell": {"a": 7.396, "c": 7.11}, "sites": [["K", "3a", 0, 0, 0], ["Cl", "3b", 0, 0, 0.5], ["F", "18f", 0.0651, 0.2205, 0.6488]], "relaxed_in": "r²SCAN", "starting_structure": "a calculated one from the Alexandria database"}, "ground_state": {"method": "r²SCAN", "program": "dft", "energy_above_hull_meV_per_atom": 0, "band_gap_eV": 3.57, "magnetic_order": "none"}, "notes_on_the_results": {"notes": ["The gap with spin–orbit coupling is HSE06's, less the 0.01 eV that the coupling takes from the gap in r²SCAN on this structure."], "on_the_method": {"known_error": "In our tests on ten ionic halides to which it gave 4 to 6 eV, HSE06 was 1.1 to 2.6 eV narrower than the measured band gap."}}, "run_times": {"this_property": ["HSE06 single point with band energies (8 atoms, 54 k-points, bands at 4 k-points): 9 s on 16 vCPUs (AMD EPYC).", "r²SCAN+SOC single point with band energies (8 atoms, 100 k-points, with a search for the band edges over many further k-points): 8 s on 16 vCPUs (AMD EPYC).", "Together these used 4.5 vCPU-minutes.", "Of these, the runs added for a study of the band edges with spin–orbit coupling (methods run: r²SCAN+SOC) used 2.1 vCPU-minutes.", "A calculation may also rest on runs that weren't added for it."]}}